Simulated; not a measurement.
{"formula": "YIrPtSi2", "space_group": "P4/nmm", "property": "electric field gradients and quadrupole couplings", "method": {"name": "r²SCAN", "program": "dft", "known_error": "These runs use's own PAW data, which differ from the ground state's."}, "notes": ["The gradients are for atoms at rest. Vzz is the tensor's principal value of largest size. A coupling is the size of eQVzz/h, for the isotope's tabulated quadrupole moment Q (Stone, IAEA, INDC(NDS)-0833, 2021). A site's number counts its element's sites in the structure's order.", "Spin–orbit coupling is left out, which can move the gradients at and beside Ir and Pt. In our tests it moved some heavy elements' by next to nothing, and Bi's in Bi₂Se₃ by over half.", "We haven't compared a gradient at Pt with measurement, so the known error doesn't cover it."], "caution": "Some of these results are doubtful; see the notes after them.", "values": {"sites": {"Y": {"Vzz_1e21_V_per_m2": 2.66, "asymmetry": 0.0}, "Ir": {"Vzz_1e21_V_per_m2": 2.31, "asymmetry": 0.0, "Vzz_axis": "along c", "isotope": "191Ir", "quadrupole_coupling_size_MHz": 45.5, "highest_NQR_line_MHz": 22.7}, "Pt": {"Vzz_1e21_V_per_m2": 0.35, "asymmetry": 0.0}, "Si1": {"Vzz_1e21_V_per_m2": -2.67, "asymmetry": 0.0}, "Si2": {"Vzz_1e21_V_per_m2": -1.0, "asymmetry": 0.0}}}, "structure": {"origin_choice": 2, "cell": {"a": 4.112, "c": 9.918}, "sites": [["Y", "2c", 0.25, 0.25, 0.2517], ["Ir", "2a", 0.75, 0.25, 0], ["Pt", "2c", 0.25, 0.25, 0.6294], ["Si", "2b", 0.75, 0.25, 0.5], ["Si", "2c", 0.25, 0.25, 0.8722]], "relaxed_in": "r²SCAN", "starting_structure": "a calculated one from the Open Quantum Materials Database"}, "ground_state": {"method": "r²SCAN", "program": "dft", "energy_above_hull_meV_per_atom": 0, "magnetic_order": "none"}, "notes_on_the_results": {"notes": ["By Löwdin's projections in the DFT code, Ir's d orbitals hold 8.10 electrons, and dxy + dx²−y² − (dxz + dyz)/2 − dz² is −0.20, with z along the axis of Vzz. These counts move charge from anions to cations, so they compare only between sites with like neighbours, and to about 0.03 electron. A positive imbalance makes Vzz more positive, but uneven p orbitals, which aren't counted, often outweigh it.", "The gradient at Pt is what is left of large parts that cancel.", "The gradient at Ir is less sure than the known error says.", "At Y, Pt, Si1 and Si2, a coarser mesh of k-points may change the gradient by up to a quarter, or by 0.04 × 10²¹ V/m² where it is small."]}, "run_times": {"this_property": ["r²SCAN single point with electric field gradients (10 atoms, 2,352 k-points): 1.9 min on 4 vCPUs (Intel Xeon).", "r²SCAN single point with electric field gradients on a coarser k-mesh as a check (10 atoms, 1,152 k-points): 54 s on 4 vCPUs (Intel Xeon).", "r²SCAN single point (10 atoms, 576 k-points): 17 s on 4 vCPUs (AMD EPYC).", "Together these used 12 vCPU-minutes."]}}